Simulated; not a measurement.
{"formula": "C9H8ClNO3", "space_group": "P-1", "property": "Bader charges", "method": {"name": "r²SCAN+rVV10, with Bader's analysis of the density", "program": "our DFT code", "known_error": "In our tests on over 100 crystals, our DFT code's and VASP's mean charges of an element differed by 0.01 e in the median, and by about 0.3 e at most, in perchlorates, where our DFT code's match a calculation with all the electrons."}, "notes": ["Sites are numbered by element in the order of the structure's list, and are given only where an element's atoms differ by 0.05 e or more.", "A Bader charge is not an oxidation state: in a salt it's usually smaller, and in an alloy it also counts how the atoms share the space.", "Our own script averages the atoms' charges, and gives any maximum of the density on a bond between two like atoms of a non-metal or metalloid to those atoms.", "The remaining notes are on the crystal's structure and ground state.", "In a crystal of molecules, the gap in r²SCAN+rVV10 was typically 35 to 45% narrower than by G₀W₀ in our tests."], "values": {"mean_charges_e": {"C": 0.32, "H": 0.15, "O": -1.07, "N": -0.63, "Cl": -0.22}, "charges_of_unlike_sites_e": {"C1": -0.02, "C2": -0.02, "C3": -0.03, "C4": 0.01, "C5": 0.5, "C6": 0.81, "C7": -0.03, "C8": -0.02, "C9": 1.69, "H1": 0.07, "H2": 0.06, "H3": 0.06, "H4": 0.09, "H5": 0.12, "H6": 0.66, "H7": 0.05, "H8": 0.07, "O1": -1.24, "O2": -1.25, "O3": -0.74}, "mean_basin_volumes_Å3": {"C": 9.4, "H": 6.1, "O": 15.5, "N": 14.7, "Cl": 28.5}}, "structure": {"cell": {"a": 6.787, "b": 7.27, "c": 10.597, "alpha": 98.09, "beta": 92.6, "gamma": 118.2}, "sites": [["C", "2i", 0.008, 0.137, 0.3167], ["C", "2i", 0.069, 0.2459, 0.443], ["C", "2i", 0.1331, 0.0484, 0.2624], ["C", "2i", 0.2568, 0.2671, 0.5165], ["C", "2i", 0.299, 0.521, 0.0893], ["C", "2i", 0.3221, 0.3771, 0.6506], ["C", "2i", 0.3218, 0.07, 0.3351], ["C", "2i", 0.3842, 0.1789, 0.4608], ["C", "2i", 0.3931, 0.737, 0.0524], ["H", "2i", 0.0313, 0.6878, 0.5152], ["H", "2i", 0.083, 0.9616, 0.1643], ["H", "2i", 0.141, 0.8827, 0.7387], ["H", "2i", 0.1581, 0.4927, 0.144], ["H", "2i", 0.2388, 0.4014, 0.0014], ["H", "2i", 0.3068, 0.9187, 0.9793], ["H", "2i", 0.4211, 0.0013, 0.2938], ["H", "2i", 0.4685, 0.803, 0.4827], ["O", "2i", 0.236, 0.7748, 0.0068], ["O", "2i", 0.4039, 0.1387, 0.9355], ["O", "2i", 0.467, 0.4987, 0.158], ["N", "2i", 0.4875, 0.3863, 0.7187], ["Cl", "2i", 0.1668, 0.4935, 0.7146]], "relaxed_in": "r²SCAN+rVV10", "starting_structure": "a measured one from the Crystallography Open Database"}, "ground_state": {"method": "r²SCAN+rVV10", "program": "our DFT code", "energy_above_hull_meV_per_atom": 342, "magnetic_order": "none"}, "run_times": {"this_property": ["Our DFT code, r²SCAN+rVV10 single point with Bader charges (44 atoms, 90 k-points): 39 s on 16 vCPUs (Intel Xeon)."]}}